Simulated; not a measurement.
{"formula": "GdNiBC", "space_group": "P4/nmm", "property": "relaxed structure and formation energy", "method": {"name": "r²SCAN", "program": "dft", "known_error": "On alloys and other crystals with few anions or none in our tests, it missed measured formation enthalpies by 0.05 eV per atom and volumes by 1.5% on average. Its competing phases and elements may have used any of our builds. Put on one zero, their energies agreed within 0.13 meV per atom in nine of ten, but about one magnetic run in fifty ended in another state."}, "notes": ["A learned potential took the relaxation's first steps, and DFT finished it. No distortion of lower symmetry was looked for, except any that an order of spins or orbitals brings, so the crystal may be unstable against one.", "The hull is built from a list of measured and predicted phases of these elements, in the same method. Most of those were relaxed by a learned potential and then loosely by DFT, which in a few left the potential's cell as it was.", "In our tests the cohesive energies of 22 transition metals missed by 0.4 eV per atom on average, and a compound carries its elements' errors in proportion.", "The states at the Fermi level are averaged over about 0.1 eV.", "Our list of phases has no other structure of this formula, so none was compared.", "r²SCAN can choose the wrong magnetic order in a metal."], "caution": "Some of these results are doubtful; see the notes after them.", "structure": {"origin_choice": 2, "cell": {"a": 3.618, "c": 7.527}, "sites": [["Gd", "2c", 0.25, 0.25, 0.3319], ["Ni", "2a", 0.75, 0.25, 0], ["B", "2c", 0.25, 0.25, 0.8588], ["C", "2c", 0.25, 0.25, 0.6602]], "relaxed_in": "r²SCAN", "before_relaxation": {"source": "a calculated one, made by putting other elements into a structure from the Materials Project or the Crystallography Open Database and relaxing it with the learned potential PET-OMat", "space_group": "P4/nmm", "origin_choice": 2, "cell": {"a": 3.624, "c": 7.567}, "sites": [["Gd", "2c", 0.25, 0.25, 0.3312], ["Ni", "2a", 0.75, 0.25, 0], ["B", "2c", 0.25, 0.25, 0.8556], ["C", "2c", 0.25, 0.25, 0.6581]]}}, "values": {"formation_energy_eV_per_atom": -0.536, "energy_above_hull_meV_per_atom": 0, "cohesive_energy_eV_per_atom": 6.16, "band_gap_eV": 0.0, "states_at_fermi_level_per_eV_per_atom": 0.19, "unenhanced_sommerfeld_coefficient_mJ_per_K2_per_mol_of_atoms": 0.44, "density_g_per_cm3": 8.05, "volume_Å3_per_atom": 12.31, "magnetic_order": "ferromagnetic", "kind_of_order_is_decided_in_this_method": false, "net_moment_μB_per_formula_unit": 7.05, "dimensions_of_bonding": 3, "is_polar": false, "nearest_neighbours_Å": {"B–C": 1.49, "Ni–B": 2.1, "Gd–C": 2.47}, "neighbours": {"Gd": "5 C (1 at 2.47 and 4 at 2.56 Å), 5 B (4 at 2.93 and 1 at 3.56 Å), 4 Ni at 3.08 Å and 8 Gd (4 at 3.60 and 4 at 3.62 Å) [1 more B at 3.97 Å]", "Ni": "4 B at 2.10 Å, 4 Ni at 2.56 Å and 4 Gd at 3.08 Å [NiB₄ tetrahedron, angles 105 to 119°]", "B": "1 C at 1.49 Å and 4 Ni at 2.10 Å", "C": "1 B at 1.49 Å and 5 Gd (1 at 2.47 and 4 at 2.56 Å)"}, "lowest_mixture_of_other_formulas": [{"formula": "Gd3Ni4B4C3", "space_group": "I4/mmm", "share_of_atoms": 0.662, "formation_energy_eV_per_atom": -0.533, "structure_is_from": "OQMD"}, {"formula": "Gd7Ni2B4C7", "space_group": "I4/mmm", "share_of_atoms": 0.27, "formation_energy_eV_per_atom": -0.517, "structure_is_from": "our own calculations"}, {"formula": "GdNi4B", "space_group": "P6/mmm", "share_of_atoms": 0.041, "formation_energy_eV_per_atom": -0.437, "structure_is_from": "the Materials Project"}, {"formula": "GdNiC2", "space_group": "Amm2", "share_of_atoms": 0.027, "formation_energy_eV_per_atom": -0.386, "structure_is_from": "the Materials Project"}], "energy_above_that_mixture_meV_per_atom": -15}, "notes_on_the_results": {"notes": ["Through its 5 C, Gd shares edges with 8 Gd, and corners with 4 Gd (Gd–C–Gd 177°). That count leaves out Ni and B.", "The formation energy is relative to ferromagnetic hcp Gd, ferromagnetic fcc Ni, α-rhombohedral B and graphite.", "The relaxed crystal is itself among the listed phases, one built by analogy with a form of YNiBC.", "The magnetic order is undecided, since the lowest states are too close to rank with confidence.", "Its electrons could fill whole bands, but these overlap the next by at least 1.15 eV."]}, "run_times": {"relaxation_and_ground_state": ["r²SCAN single point, 6 runs (8 atoms, spin-polarised): from 5 s (100 k-points) to 38 s (968 k-points) on 4 vCPUs (Intel Xeon), summing to 1.8 min.", "r²SCAN single point, 8 runs (spin-polarised): from 7 s (16 atoms, 256 k-points, light settings) to 87 s (32 atoms, 256 k-points) on 16 vCPUs, summing to 4.3 min.", "r²SCAN relaxation (8 atoms, 384 k-points, spin-polarised, 5 steps): 25 s on 16 vCPUs (Intel Xeon).", "r²SCAN single point with band energies (8 atoms, 1,024 k-points, bands at 205 k-points, spin-polarised): 19 s on 16 vCPUs (Intel Xeon).", "Together these used 88 vCPU-minutes."]}}